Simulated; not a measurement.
{"series": "Core levels after adsorption of SiCl4 on monoclinic ZrO₂(-111)", "what_changes": "how the surface is ended", "about": "These values are gathered from the members' own records, and the series may have further members that aren't given here. A pair of members is compared in the methods that have both. The methods disagree on it if two put it in opposite orders, each by more than any stated margin, and it's otherwise too close to tell if one is within that margin. Signs are counted likewise. A percentage is null where the mean size is within the margin. Agreement between methods doesn't show that they're right.", "quantities": [{"quantity": "Si 2p3/2 binding energy from the clean face's vacuum level, in eV", "methods_and_checks": ["Plane-wave PAW DFT in VASP 6.6.1, as the difference of total energies with and without a core hole, corrected on a surface for the hole's periodic images. Each functional takes the same structure, which r²SCAN+rVV10 in our DFT code relaxed, mostly from a learned potential's proposal. Each element's binding energies are tied to one measured line, so the functionals' agreement on their size shows little, and it's their changes between members that test them. The runs have a frozen core, and on our test molecules r²SCAN's 2p shifts of Al, Si, P and S were on average 6 to 7% larger than all-electron PySCF's, by up to 0.6 eV, and some metals' were off by as large a share or more. A small shift whose initial- and final-state parts nearly cancel can be off by a larger one. A member with unlike atoms of an element gives the sort that its note names. Unless the quantity names an element, that atom can be of another element from one member to the next, as the one that binds comes first. Outside metals each face has its own zero, its vacuum level, so a change of binding energy between faces includes that of their potentials, and spectra wouldn't show it as it stands. Members can differ in their site and coverage, and their own records have the known errors."], "members": [{"member": "bare monoclinic ZrO₂(-111)", "note": "2p3/2 of Si in SiCl4, bonded to 4 Cl, and to O of the surface; its sort is unchecked against measurements", "r²SCAN": 108.15, "HSE06": 108.28, "PBEsol": 107.91}, {"member": "hydroxylated monoclinic ZrO₂(-111), with 4.5 bridging OH per nm²", "note": "2p3/2 of Si in SiCl4, bonded to 4 Cl, and to 2 O of the surface; its own record has a doubt; its sort is unchecked against measurements", "r²SCAN": 107.76, "HSE06": 107.88, "PBEsol": 107.53}], "agreement": {"margin": 0.1, "all methods": {"on_each_member's_sign": {"agree": 2, "disagree": 0}, "on_each_pair's_order": {"agree": 1, "disagree": 0}}, "HSE06 against r²SCAN": {"on_each_member's_sign": {"agree": 2, "disagree": 0}, "on_each_pair's_order": {"agree": 1, "disagree": 0}, "mean_difference": 0.125, "mean_absolute_difference_as_percent_of_the_mean_size": 0.1, "mean_absolute_difference_in_changes_between_members_as_percent_of_their_mean_size": 2.6}, "PBEsol against r²SCAN": {"on_each_member's_sign": {"agree": 2, "disagree": 0}, "on_each_pair's_order": {"agree": 1, "disagree": 0}, "mean_difference": -0.235, "mean_absolute_difference_as_percent_of_the_mean_size": 0.2, "mean_absolute_difference_in_changes_between_members_as_percent_of_their_mean_size": 2.6}}}, {"quantity": "shift from free SiCl4's Si bonded to 4 Cl, in eV", "methods_and_checks": ["Plane-wave PAW DFT in VASP 6.6.1, as the difference of total energies with and without a core hole, corrected on a surface for the hole's periodic images. Each functional takes the same structure, which r²SCAN+rVV10 in our DFT code relaxed, mostly from a learned potential's proposal. Each element's binding energies are tied to one measured line, so the functionals' agreement on their size shows little, and it's their changes between members that test them. The runs have a frozen core, and on our test molecules r²SCAN's 2p shifts of Al, Si, P and S were on average 6 to 7% larger than all-electron PySCF's, by up to 0.6 eV, and some metals' were off by as large a share or more. A small shift whose initial- and final-state parts nearly cancel can be off by a larger one. A member with unlike atoms of an element gives the sort that its note names. Unless the quantity names an element, that atom can be of another element from one member to the next, as the one that binds comes first. Outside metals each face has its own zero, its vacuum level, so a change of binding energy between faces includes that of their potentials, and spectra wouldn't show it as it stands. Members can differ in their site and coverage, and their own records have the known errors."], "members": [{"member": "bare monoclinic ZrO₂(-111)", "note": "2p3/2 of Si in SiCl4, bonded to 4 Cl, and to O of the surface; counted from free SiCl4's Si bonded to 4 Cl; its sort is unchecked against measurements", "r²SCAN": -2.05, "HSE06": -2.0, "PBEsol": -2.07}, {"member": "hydroxylated monoclinic ZrO₂(-111), with 4.5 bridging OH per nm²", "note": "2p3/2 of Si in SiCl4, bonded to 4 Cl, and to 2 O of the surface; counted from free SiCl4's Si bonded to 4 Cl; its own record has a doubt; its sort is unchecked against measurements", "r²SCAN": -2.44, "HSE06": -2.39, "PBEsol": -2.45}], "agreement": {"margin": 0.1, "all methods": {"on_each_member's_sign": {"agree": 2, "disagree": 0}, "on_each_pair's_order": {"agree": 1, "disagree": 0}}, "HSE06 against r²SCAN": {"on_each_member's_sign": {"agree": 2, "disagree": 0}, "on_each_pair's_order": {"agree": 1, "disagree": 0}, "mean_difference": 0.05, "mean_absolute_difference_as_percent_of_the_mean_size": 2.2, "mean_absolute_difference_in_changes_between_members_as_percent_of_their_mean_size": 0.0}, "PBEsol against r²SCAN": {"on_each_member's_sign": {"agree": 2, "disagree": 0}, "on_each_pair's_order": {"agree": 1, "disagree": 0}, "mean_difference": -0.015, "mean_absolute_difference_as_percent_of_the_mean_size": 0.7, "mean_absolute_difference_in_changes_between_members_as_percent_of_their_mean_size": 2.6}}}, {"quantity": "Cl 2p3/2 binding energy from the clean face's vacuum level, in eV", "methods_and_checks": ["Plane-wave PAW DFT in VASP 6.6.1, as the difference of total energies with and without a core hole, corrected on a surface for the hole's periodic images. Each functional takes the same structure, which r²SCAN+rVV10 in our DFT code relaxed, mostly from a learned potential's proposal. Each element's binding energies are tied to one measured line, so the functionals' agreement on their size shows little, and it's their changes between members that test them. The runs have a frozen core, and on our test molecules r²SCAN's 2p shifts of Al, Si, P and S were on average 6 to 7% larger than all-electron PySCF's, by up to 0.6 eV, and some metals' were off by as large a share or more. A small shift whose initial- and final-state parts nearly cancel can be off by a larger one. A member with unlike atoms of an element gives the sort that its note names. Unless the quantity names an element, that atom can be of another element from one member to the next, as the one that binds comes first. Outside metals each face has its own zero, its vacuum level, so a change of binding energy between faces includes that of their potentials, and spectra wouldn't show it as it stands. Members can differ in their site and coverage, and their own records have the known errors."], "members": [{"member": "bare monoclinic ZrO₂(-111)", "note": "2p3/2 of Cl in SiCl4, bonded to Si, and to Zr of the surface; its sort is unchecked against measurements", "r²SCAN": 204.28, "HSE06": 204.28, "PBEsol": 204.27}, {"member": "hydroxylated monoclinic ZrO₂(-111), with 4.5 bridging OH per nm²", "note": "2p3/2 of Cl in SiCl4, bonded to Si, and to Zr of the surface; its own record has a doubt; its sort is unchecked against measurements", "r²SCAN": 203.27, "HSE06": 203.28, "PBEsol": 203.31}], "agreement": {"margin": 0.1, "all methods": {"on_each_member's_sign": {"agree": 2, "disagree": 0}, "on_each_pair's_order": {"agree": 1, "disagree": 0}}, "HSE06 against r²SCAN": {"on_each_member's_sign": {"agree": 2, "disagree": 0}, "on_each_pair's_order": {"agree": 1, "disagree": 0}, "mean_difference": 0.005, "mean_absolute_difference_as_percent_of_the_mean_size": 0.0, "mean_absolute_difference_in_changes_between_members_as_percent_of_their_mean_size": 1.0}, "PBEsol against r²SCAN": {"on_each_member's_sign": {"agree": 2, "disagree": 0}, "on_each_pair's_order": {"agree": 1, "disagree": 0}, "mean_difference": 0.015, "mean_absolute_difference_as_percent_of_the_mean_size": 0.0, "mean_absolute_difference_in_changes_between_members_as_percent_of_their_mean_size": 5.0}}}, {"quantity": "shift from free SiCl4's Cl bonded to Si, in eV", "methods_and_checks": ["Plane-wave PAW DFT in VASP 6.6.1, as the difference of total energies with and without a core hole, corrected on a surface for the hole's periodic images. Each functional takes the same structure, which r²SCAN+rVV10 in our DFT code relaxed, mostly from a learned potential's proposal. Each element's binding energies are tied to one measured line, so the functionals' agreement on their size shows little, and it's their changes between members that test them. The runs have a frozen core, and on our test molecules r²SCAN's 2p shifts of Al, Si, P and S were on average 6 to 7% larger than all-electron PySCF's, by up to 0.6 eV, and some metals' were off by as large a share or more. A small shift whose initial- and final-state parts nearly cancel can be off by a larger one. A member with unlike atoms of an element gives the sort that its note names. Unless the quantity names an element, that atom can be of another element from one member to the next, as the one that binds comes first. Outside metals each face has its own zero, its vacuum level, so a change of binding energy between faces includes that of their potentials, and spectra wouldn't show it as it stands. Members can differ in their site and coverage, and their own records have the known errors."], "members": [{"member": "bare monoclinic ZrO₂(-111)", "note": "2p3/2 of Cl in SiCl4, bonded to Si, and to Zr of the surface; counted from free SiCl4's Cl bonded to Si; its sort is unchecked against measurements", "r²SCAN": -2.44, "HSE06": -2.43, "PBEsol": -2.42}, {"member": "hydroxylated monoclinic ZrO₂(-111), with 4.5 bridging OH per nm²", "note": "2p3/2 of Cl in SiCl4, bonded to Si, and to Zr of the surface; counted from free SiCl4's Cl bonded to Si; its own record has a doubt; its sort is unchecked against measurements", "r²SCAN": -3.44, "HSE06": -3.44, "PBEsol": -3.39}], "agreement": {"margin": 0.1, "all methods": {"on_each_member's_sign": {"agree": 2, "disagree": 0}, "on_each_pair's_order": {"agree": 1, "disagree": 0}}, "HSE06 against r²SCAN": {"on_each_member's_sign": {"agree": 2, "disagree": 0}, "on_each_pair's_order": {"agree": 1, "disagree": 0}, "mean_difference": 0.005, "mean_absolute_difference_as_percent_of_the_mean_size": 0.2, "mean_absolute_difference_in_changes_between_members_as_percent_of_their_mean_size": 1.0}, "PBEsol against r²SCAN": {"on_each_member's_sign": {"agree": 2, "disagree": 0}, "on_each_pair's_order": {"agree": 1, "disagree": 0}, "mean_difference": 0.035, "mean_absolute_difference_as_percent_of_the_mean_size": 1.2, "mean_absolute_difference_in_changes_between_members_as_percent_of_their_mean_size": 3.0}}}, {"quantity": "shift from the substrate's own line, of a surface atom that the species has changed, in eV", "methods_and_checks": ["Plane-wave PAW DFT in VASP 6.6.1, as the difference of total energies with and without a core hole, corrected on a surface for the hole's periodic images. Each functional takes the same structure, which r²SCAN+rVV10 in our DFT code relaxed, mostly from a learned potential's proposal. Each element's binding energies are tied to one measured line, so the functionals' agreement on their size shows little, and it's their changes between members that test them. The runs have a frozen core, and on our test molecules r²SCAN's 2p shifts of Al, Si, P and S were on average 6 to 7% larger than all-electron PySCF's, by up to 0.6 eV, and some metals' were off by as large a share or more. A small shift whose initial- and final-state parts nearly cancel can be off by a larger one. A member with unlike atoms of an element gives the sort that its note names. Unless the quantity names an element, that atom can be of another element from one member to the next, as the one that binds comes first. Outside metals each face has its own zero, its vacuum level, so a change of binding energy between faces includes that of their potentials, and spectra wouldn't show it as it stands. Members can differ in their site and coverage, and their own records have the known errors."], "members": [{"member": "bare monoclinic ZrO₂(-111)", "note": "3d5/2 of surface Zr bonded to 6 O, and to Cl of the species; its sort is unchecked against measurements", "r²SCAN": 0.11, "HSE06": 0.13, "PBEsol": 0.07}, {"member": "hydroxylated monoclinic ZrO₂(-111), with 4.5 bridging OH per nm²", "note": "3d5/2 of surface Zr bonded to 6 O, and to Cl of the species; its own record has a doubt; its sort is unchecked against measurements", "r²SCAN": 0.18, "HSE06": 0.2, "PBEsol": 0.16}], "agreement": {"margin": 0.1, "all methods": {"on_each_member's_sign": {"agree": 1, "disagree": 0, "too_close_to_tell": 1}, "on_each_pair's_order": {"agree": 0, "disagree": 0, "too_close_to_tell": 1}}, "HSE06 against r²SCAN": {"on_each_member's_sign": {"agree": 2, "disagree": 0}, "on_each_pair's_order": {"agree": 0, "disagree": 0, "too_close_to_tell": 1}, "mean_difference": 0.02, "mean_absolute_difference_as_percent_of_the_mean_size": 13.8, "mean_absolute_difference_in_changes_between_members_as_percent_of_their_mean_size": null}, "PBEsol against r²SCAN": {"on_each_member's_sign": {"agree": 1, "disagree": 0, "too_close_to_tell": 1}, "on_each_pair's_order": {"agree": 0, "disagree": 0, "too_close_to_tell": 1}, "mean_difference": -0.03, "mean_absolute_difference_as_percent_of_the_mean_size": 20.7, "mean_absolute_difference_in_changes_between_members_as_percent_of_their_mean_size": null}}}]}